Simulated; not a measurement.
{"subject": "A step of wet etching: the Ge–N bond of Ge(OH)₃–NH₂, attacked in water by F⁻, with 3 further water molecules", "context": "The cluster is a free molecule that stands for one site of the oxidised surface of a nitride of Ge, with no lattice to hold it. The etchant is met in ammonium fluoride and buffered HF. Clusters and etchants are crossed systematically, so this needn't be a workable etch, and one step's rate isn't a film's etch rate.", "cluster_smiles": "[OH][Ge:1]([OH])([OH])[NH2:2]", "etchant_smiles": "[F-:3]", "numbered_atoms": "1 is the centre, 2 leaves it, and 3 or an atom like it attacks. Protons on N, O, S and halogens are free to move, so the names are of the starting forms.", "total_charge": -1, "method": {"search": "A learned potential (OrbMol-v2), with a correction for the solvent that we fitted to DFT, searched at random for the complexes, intermediates and saddles, with protons passing directly or by way of the other molecules. It kept only paths on which the named etchant breaks the named bond, though a water may bind the centre too, and which leave the cluster's other bonds whole. So an attack by another of the molecules, on another bond or on a capping group may be faster. Most of that search ran on a quicker network that we taught to copy the potential, which then refined the lowest. All structures are closed shells, so no path by way of radicals, or of the solid's own electrons and holes, was searched.", "structures_and_vibrations": "B3LYP-D4 in PySCF, in a C-PCM continuum of water with SMD's radii (but at least 2 Å for metals), then converged the lowest candidates, followed each saddle downhill to both its ends by relaxations in short steps, and gave the vibrations, by differences of its forces. Its basis is def2-SVP on H to F, and def2-TZVP on heavier atoms without the main groups' f functions, with diffuse functions on N, chalcogens and halogens. Every structure, vibration and energy here is from DFT or beyond. ", "energies": "Final energies are single points by PySCF, in the def2-TZVPD basis with density fitting, in SMD's continuum of water at 25 °C, with SMD18's radii for Br and I and at least 2 Å for each metal. Elements past Kr have def2's scalar-relativistic core potentials, and there is no other relativity, no spin–orbit coupling and no counterpoise correction. The second continuum is C-PCM, with 1.2 times the van der Waals radii (1.32 Å for H, and at least 2.4 Å for metals) and no surface tensions. The values in a vacuum are on the same structures. There most ions with two or more negative charges don't bind their last electrons, which only the basis holds in. CCSD(T) is a composite estimate of its basis limit in a vacuum, with ωB97M-V's solvation energy added: Hartree–Fock in quadruple zeta, MP2's correlation extrapolated from triple and quadruple zeta (both by PySCF), and Psi4's DLPNO-CCSD(T) less its local MP2 in triple zeta, with its normal cut-offs, but for a tight one on pairs and looser ones on triples. The bases are jun-cc-pV(n+d)Z for H, B to F and Al to Cl, cc-pwCVnZ for the d block, and aug-cc-pwCVnZ less its highest diffuse shell for the heavier p block, with core potentials from Cu on. The d block's outer cores and the heavier p block's d shells are correlated, and other cores are frozen. On 14 small reactions of ours, the local approximation was 0.014 eV (0.6% of their mean size) from canonical CCSD(T) on average, and at most 0.04 eV (3%), and bound every complex a little too weakly.", "charges_and_bond_orders": "Charges, Wiberg's bond orders (both in intrinsic atomic orbitals) and frontier levels are ωB97M-V's in SMD. Atoms are numbered by their lines in that point's own structure, and angles are in degrees.", "free_energies": "A free energy adds to each method's energy the zero-point and thermal terms of a rigid rotor and harmonic oscillator, with Grimme's free-rotor entropy for soft modes, at 1 mol/L. Each state is the lowest arrangement that was found for it, with no symmetry number or entropy of conformers, so values are for one bond. Changes of conformer and of hydrogen bonds, the moves of protons away from an intermediate's centre or within the reactants' and products' complexes, and a metal's uptake of water are all taken to be fast.", "barriers_and_rates": "The barrier is the largest rise in free energy along the path, from the separate reactants, their complex, or any intermediate that is reached before that rise's top. B3LYP-D4, with estimated thermal terms, judges which minima off the path are so reached. But where such a minimum seemed deep enough to raise the barrier, and its way in lay within about 30 kJ/mol of that top, ωB97M-V at 25 °C settles it for all methods. Every method's barrier is along the path that is lowest by ωB97M-V, which needn't be its own lowest. Rates are Eyring's, with no tunnelling or recrossing. The continuum is that of pure water at 25 °C at every temperature, which is a rough stand-in for a hot or concentrated bath, and its own entropy is counted in the energy. Bringing molecules together costs a gas's entropy here, so a barrier from the separate reactants probably grows too fast with temperature, by roughly 15 kJ/mol in 100 K, and these rates give no reliable activation energy."}, "known_errors": "These calculations missed their check against measurements, in every method. On 31 measured rates of molecules in water, ωB97M-V's barriers are 13 kJ/mol (17%) off on average, which is over a hundredfold in rate. It orders 49 of 53 clearly different pairs of molecules' rates rightly, but its differences are about as far off as the measured ones are large. Against 19 etch rates of Si, Ge and their compounds, each taken as one site's barrier, it's 27 kJ/mol (30%) off, and orders only 16 of 21 clear pairs rightly, so it doesn't predict selectivities. Its 22 activation energies are 30 kJ/mol (51%) too low on average. No molecule tested an oxidation, fluoride's attack on Si, or any bond of Si or Ge but Si–O, and nothing tested HfO₂, ZrO₂, a low-k film or any III–V compound but AlN. In our own tests, three new searches in place of the one, with an earlier and less thorough way of following them up, moved 102 barriers by 4 kJ/mol (6%) on average, 13 of them by over 10, and by at most 26. Converging and vibrating the structures again in a triple-zeta basis on every atom moved 21 smaller cases' barriers by 1.2 kJ/mol (1.4%) on average, and by at most 4. The forces leave out the grid's response. Adding it, on a finer grid, moved 34 structures' free energies by 0.3 kJ/mol on average (0.4% of a typical barrier), and by at most 3.", "separate_reactants": {"about": "The zero of every level is the cluster alone at 1 mol/L, and the etchant together with its waters at 1 mol/L, each in the continuum.", "cluster": {"centre": "Ge2", "centre's_charge": 1.74, "centre's_neighbours": [{"atoms": "Ge2–N1", "group": "NH₂, which leaves", "length_ang": 1.811, "bond_order": 0.89, "charge": -0.99, "hydrogen_bonds_accepted": 0}, {"atoms": "Ge2–O3", "group": "OH", "length_ang": 1.789, "bond_order": 0.74, "charge": -0.89, "hydrogen_bonds_accepted": 0, "angle_from_the_leaving_atom": 114}, {"atoms": "Ge2–O4", "group": "OH", "length_ang": 1.787, "bond_order": 0.76, "charge": -0.88, "hydrogen_bonds_accepted": 0, "angle_from_the_leaving_atom": 105}, {"atoms": "Ge2–O5", "group": "OH", "length_ang": 1.788, "bond_order": 0.75, "charge": -0.88, "hydrogen_bonds_accepted": 0, "angle_from_the_leaving_atom": 112}], "highest_filled_eV": -10.441, "lowest_empty_eV": 0.581}, "etchant_with_its_waters": {"molecules": "F⁻ + 3 H₂O", "highest_filled_eV": -11.043, "imaginary_modes_counted_as_real_per_cm": ["44i"]}}, "mechanism": "associative: the centre takes a new group, and the bond breaks afterwards", "lowest_path_found": [{"point": "the reactants' complex", "molecules": "GeH₅NO₃ + F⁻ + 3 H₂O", "free_energy_at_25_C_kJ_per_mol": {"ωB97M-V": 20.4, "PBE0-D3(BJ)": 13.2, "r²SCAN-D4": 7.8, "LC-ωPBE-D3(BJ)": 24.9, "CCSD(T)": 22.4, "ωB97M-V in C-PCM": 13.3}, "energy_without_thermal_terms_by_ωB97M-V_kJ_per_mol": -60.8, "centre": "Ge2", "centre's_charge": 1.72, "centre's_neighbours": [{"atoms": "Ge2–N5", "group": "NH₂, which leaves", "length_ang": 1.84, "bond_order": 0.8, "charge": -0.97, "hydrogen_bonds_accepted": 1}, {"atoms": "Ge2–O1", "group": "OH", "length_ang": 1.767, "bond_order": 0.81, "charge": -0.92, "hydrogen_bonds_accepted": 0, "angle_from_the_leaving_atom": 111}, {"atoms": "Ge2–O3", "group": "OH", "length_ang": 1.779, "bond_order": 0.78, "charge": -0.91, "hydrogen_bonds_accepted": 0, "angle_from_the_leaving_atom": 109}, {"atoms": "Ge2–O4", "group": "OH", "length_ang": 1.791, "bond_order": 0.75, "charge": -0.88, "hydrogen_bonds_accepted": 0, "angle_from_the_leaving_atom": 117}]}, {"point": "saddle 1", "what": "Between the two ends of its descents, Ge2–F6 forms.", "unstable_mode_per_cm": "83i", "that_mode_mostly_changes": ["Ge2–F6"], "free_energy_at_25_C_kJ_per_mol": {"ωB97M-V": 29.6, "PBE0-D3(BJ)": 30.7, "r²SCAN-D4": 21.5, "LC-ωPBE-D3(BJ)": 37.0, "CCSD(T)": 36.1, "ωB97M-V in C-PCM": 23.9}, "energy_without_thermal_terms_by_ωB97M-V_kJ_per_mol": -46.5, "centre": "Ge2", "centre's_charge": 1.71, "centre's_neighbours": [{"atoms": "Ge2–N5", "group": "NH₂, which leaves", "length_ang": 1.838, "bond_order": 0.8, "charge": -0.95, "hydrogen_bonds_accepted": 1}, {"atoms": "Ge2–O1", "group": "OH", "length_ang": 1.787, "bond_order": 0.76, "charge": -0.9, "hydrogen_bonds_accepted": 0, "angle_from_the_leaving_atom": 120}, {"atoms": "Ge2–O3", "group": "OH", "length_ang": 1.792, "bond_order": 0.74, "charge": -0.89, "hydrogen_bonds_accepted": 0, "angle_from_the_leaving_atom": 116}, {"atoms": "Ge2–O4", "group": "OH", "length_ang": 1.804, "bond_order": 0.72, "charge": -0.9, "hydrogen_bonds_accepted": 0, "angle_from_the_leaving_atom": 100}, {"atoms": "Ge2–F6", "group": "F", "length_ang": 2.532, "bond_order": 0.13, "charge": -0.69, "hydrogen_bonds_accepted": 2, "angle_from_the_leaving_atom": 78}]}, {"point": "intermediate 1", "what": "an adduct", "molecules": "GeH₅NO₃F⁻ + 3 H₂O", "free_energy_at_25_C_kJ_per_mol": {"ωB97M-V": 12.5, "PBE0-D3(BJ)": 17.8, "r²SCAN-D4": 4.1, "LC-ωPBE-D3(BJ)": 22.8, "CCSD(T)": 24.1, "ωB97M-V in C-PCM": 7.6}, "energy_without_thermal_terms_by_ωB97M-V_kJ_per_mol": -68.9, "centre": "Ge2", "centre's_charge": 1.7, "centre's_neighbours": [{"atoms": "Ge2–N5", "group": "NH₂, which leaves", "length_ang": 1.856, "bond_order": 0.77, "charge": -0.95, "hydrogen_bonds_accepted": 1}, {"atoms": "Ge2–O1", "group": "OH", "length_ang": 1.814, "bond_order": 0.71, "charge": -0.9, "hydrogen_bonds_accepted": 0, "angle_from_the_leaving_atom": 120}, {"atoms": "Ge2–O3", "group": "OH", "length_ang": 1.814, "bond_order": 0.71, "charge": -0.9, "hydrogen_bonds_accepted": 0, "angle_from_the_leaving_atom": 123}, {"atoms": "Ge2–O4", "group": "OH", "length_ang": 1.872, "bond_order": 0.59, "charge": -0.9, "hydrogen_bonds_accepted": 1, "angle_from_the_leaving_atom": 92}, {"atoms": "Ge2–F6", "group": "F", "length_ang": 1.956, "bond_order": 0.39, "charge": -0.65, "hydrogen_bonds_accepted": 1, "angle_from_the_leaving_atom": 88}]}, {"point": "saddle 2", "what": "Between the two ends of its descents, H18 moves from O9 to N5.", "unstable_mode_per_cm": "966i", "that_mode_mostly_changes": ["O9–H18", "N5–H18"], "free_energy_at_25_C_kJ_per_mol": {"ωB97M-V": 38.4, "PBE0-D3(BJ)": 32.6, "r²SCAN-D4": 18.2, "LC-ωPBE-D3(BJ)": 42.9, "CCSD(T)": 52.3, "ωB97M-V in C-PCM": 26.7}, "energy_without_thermal_terms_by_ωB97M-V_kJ_per_mol": -34.4, "centre": "Ge2", "centre's_charge": 1.73, "centre's_neighbours": [{"atoms": "Ge2–N5", "group": "NH₃, which leaves", "length_ang": 1.949, "bond_order": 0.6, "charge": -0.84, "hydrogen_bonds_accepted": 0}, {"atoms": "Ge2–O1", "group": "OH", "length_ang": 1.816, "bond_order": 0.69, "charge": -0.86, "hydrogen_bonds_accepted": 1, "angle_from_the_leaving_atom": 91}, {"atoms": "Ge2–O3", "group": "OH", "length_ang": 1.816, "bond_order": 0.69, "charge": -0.86, "hydrogen_bonds_accepted": 1, "angle_from_the_leaving_atom": 91}, {"atoms": "Ge2–O4", "group": "OH", "length_ang": 1.812, "bond_order": 0.72, "charge": -0.9, "hydrogen_bonds_accepted": 0, "angle_from_the_leaving_atom": 93}, {"atoms": "Ge2–F6", "group": "F", "length_ang": 1.902, "bond_order": 0.46, "charge": -0.66, "hydrogen_bonds_accepted": 0, "angle_from_the_leaving_atom": 178}], "other_changing_bonds": [{"atoms": "N5–H18", "length_ang": 1.255, "bond_order": 0.48}, {"atoms": "O9–H18", "length_ang": 1.264, "bond_order": 0.39}], "other_imaginary_modes_counted_as_real_per_cm": ["18i"]}, {"point": "intermediate 2", "what": "an adduct", "molecules": "GeH₆NO₃F + OH⁻ + 2 H₂O", "free_energy_at_25_C_kJ_per_mol": {"ωB97M-V": 29.9, "PBE0-D3(BJ)": 27.9, "r²SCAN-D4": 12.4, "LC-ωPBE-D3(BJ)": 35.6, "CCSD(T)": 43.8, "ωB97M-V in C-PCM": 20.1}, "energy_without_thermal_terms_by_ωB97M-V_kJ_per_mol": -49.0, "centre": "Ge2", "centre's_charge": 1.73, "centre's_neighbours": [{"atoms": "Ge2–N5", "group": "NH₃, which leaves", "length_ang": 2.035, "bond_order": 0.47, "charge": -0.76, "hydrogen_bonds_accepted": 0}, {"atoms": "Ge2–O1", "group": "OH", "length_ang": 1.811, "bond_order": 0.71, "charge": -0.9, "hydrogen_bonds_accepted": 0, "angle_from_the_leaving_atom": 87}, {"atoms": "Ge2–O3", "group": "OH", "length_ang": 1.776, "bond_order": 0.79, "charge": -0.94, "hydrogen_bonds_accepted": 0, "angle_from_the_leaving_atom": 95}, {"atoms": "Ge2–O4", "group": "OH", "length_ang": 1.811, "bond_order": 0.71, "charge": -0.9, "hydrogen_bonds_accepted": 0, "angle_from_the_leaving_atom": 87}, {"atoms": "Ge2–F6", "group": "F", "length_ang": 1.875, "bond_order": 0.48, "charge": -0.66, "hydrogen_bonds_accepted": 0, "angle_from_the_leaving_atom": 174}]}, {"point": "saddle 3", "what": "Between the two ends of its descents, H11 moves from O3 to O8.", "unstable_mode_per_cm": "677i", "that_mode_mostly_changes": ["O8–H11", "O3–H11"], "free_energy_at_25_C_kJ_per_mol": {"ωB97M-V": 31.4, "PBE0-D3(BJ)": 27.8, "r²SCAN-D4": 10.9, "LC-ωPBE-D3(BJ)": 36.2, "CCSD(T)": 44.5, "ωB97M-V in C-PCM": 28.9}, "energy_without_thermal_terms_by_ωB97M-V_kJ_per_mol": -40.4, "centre": "Ge2", "centre's_charge": 1.72, "centre's_neighbours": [{"atoms": "Ge2–N5", "group": "NH₃, which leaves", "length_ang": 2.071, "bond_order": 0.43, "charge": -0.75, "hydrogen_bonds_accepted": 0}, {"atoms": "Ge2–O1", "group": "OH", "length_ang": 1.822, "bond_order": 0.67, "charge": -0.87, "hydrogen_bonds_accepted": 1, "angle_from_the_leaving_atom": 85}, {"atoms": "Ge2–O3", "group": "OH", "length_ang": 1.75, "bond_order": 0.88, "charge": -0.99, "hydrogen_bonds_accepted": 0, "angle_from_the_leaving_atom": 95}, {"atoms": "Ge2–O4", "group": "OH", "length_ang": 1.814, "bond_order": 0.7, "charge": -0.9, "hydrogen_bonds_accepted": 0, "angle_from_the_leaving_atom": 86}, {"atoms": "Ge2–F6", "group": "F", "length_ang": 1.878, "bond_order": 0.47, "charge": -0.66, "hydrogen_bonds_accepted": 0, "angle_from_the_leaving_atom": 171}], "other_changing_bonds": [{"atoms": "O3–H11", "length_ang": 1.157, "bond_order": 0.48}, {"atoms": "O8–H11", "length_ang": 1.277, "bond_order": 0.38}]}, {"point": "intermediate 3", "what": "an adduct", "molecules": "GeH₅NO₃F⁻ + 3 H₂O", "free_energy_at_25_C_kJ_per_mol": {"ωB97M-V": 21.8, "PBE0-D3(BJ)": 22.6, "r²SCAN-D4": 7.4, "LC-ωPBE-D3(BJ)": 28.6, "CCSD(T)": 31.3, "ωB97M-V in C-PCM": 22.2}, "energy_without_thermal_terms_by_ωB97M-V_kJ_per_mol": -57.2, "centre": "Ge2", "centre's_charge": 1.69, "centre's_neighbours": [{"atoms": "Ge2–N5", "group": "NH₃, which leaves", "length_ang": 2.098, "bond_order": 0.4, "charge": -0.75, "hydrogen_bonds_accepted": 0}, {"atoms": "Ge2–O1", "group": "OH", "length_ang": 1.828, "bond_order": 0.67, "charge": -0.87, "hydrogen_bonds_accepted": 1, "angle_from_the_leaving_atom": 85}, {"atoms": "Ge2–O3", "group": "O", "length_ang": 1.734, "bond_order": 0.95, "charge": -1.05, "hydrogen_bonds_accepted": 2, "angle_from_the_leaving_atom": 93}, {"atoms": "Ge2–O4", "group": "OH", "length_ang": 1.818, "bond_order": 0.7, "charge": -0.9, "hydrogen_bonds_accepted": 0, "angle_from_the_leaving_atom": 85}, {"atoms": "Ge2–F6", "group": "F", "length_ang": 1.89, "bond_order": 0.46, "charge": -0.67, "hydrogen_bonds_accepted": 0, "angle_from_the_leaving_atom": 169}]}, {"point": "saddle 4", "what": "Between the two ends of its descents, Ge2–N5 breaks.", "unstable_mode_per_cm": "121i", "that_mode_mostly_changes": ["Ge2–N5"], "free_energy_at_25_C_kJ_per_mol": {"ωB97M-V": 36.5, "PBE0-D3(BJ)": 37.2, "r²SCAN-D4": 23.8, "LC-ωPBE-D3(BJ)": 46.1, "CCSD(T)": 39.5, "ωB97M-V in C-PCM": 31.3}, "energy_without_thermal_terms_by_ωB97M-V_kJ_per_mol": -35.0, "centre": "Ge2", "centre's_charge": 1.73, "centre's_neighbours": [{"atoms": "Ge2–N5", "group": "NH₃, which leaves", "length_ang": 2.864, "bond_order": 0.1, "charge": -0.84, "hydrogen_bonds_accepted": 0}, {"atoms": "Ge2–O1", "group": "O", "length_ang": 1.715, "bond_order": 1.01, "charge": -1.03, "hydrogen_bonds_accepted": 2, "angle_from_the_leaving_atom": 84}, {"atoms": "Ge2–O3", "group": "OH", "length_ang": 1.782, "bond_order": 0.76, "charge": -0.91, "hydrogen_bonds_accepted": 0, "angle_from_the_leaving_atom": 82}, {"atoms": "Ge2–O4", "group": "OH", "length_ang": 1.796, "bond_order": 0.72, "charge": -0.9, "hydrogen_bonds_accepted": 0, "angle_from_the_leaving_atom": 75}, {"atoms": "Ge2–F6", "group": "F", "length_ang": 1.807, "bond_order": 0.55, "charge": -0.62, "hydrogen_bonds_accepted": 0, "angle_from_the_leaving_atom": 168}]}, {"point": "the products' complex", "molecules": "GeH₄O₄F⁻ + NH₃ + 2 H₂O", "free_energy_at_25_C_kJ_per_mol": {"ωB97M-V": -10.0, "PBE0-D3(BJ)": -4.7, "r²SCAN-D4": -21.0, "LC-ωPBE-D3(BJ)": -0.2, "CCSD(T)": 3.2, "ωB97M-V in C-PCM": -21.8}, "energy_without_thermal_terms_by_ωB97M-V_kJ_per_mol": -82.3, "centre": "Ge2", "centre's_charge": 1.74, "centre's_neighbours": [{"atoms": "Ge2–N5", "group": "NH₃, which leaves", "length_ang": 3.869, "bond_order": 0, "charge": -0.84, "hydrogen_bonds_accepted": 1}, {"atoms": "Ge2–O1", "group": "OH", "length_ang": 1.811, "bond_order": 0.71, "charge": -0.9, "hydrogen_bonds_accepted": 0}, {"atoms": "Ge2–O3", "group": "OH", "length_ang": 1.824, "bond_order": 0.67, "charge": -0.86, "hydrogen_bonds_accepted": 1}, {"atoms": "Ge2–O4", "group": "OH", "length_ang": 1.815, "bond_order": 0.7, "charge": -0.9, "hydrogen_bonds_accepted": 0}, {"atoms": "Ge2–F6", "group": "F", "length_ang": 1.922, "bond_order": 0.43, "charge": -0.68, "hydrogen_bonds_accepted": 0}, {"atoms": "Ge2–O8", "group": "OH", "length_ang": 1.839, "bond_order": 0.64, "charge": -0.9, "hydrogen_bonds_accepted": 1}], "imaginary_modes_counted_as_real_per_cm": ["25i"]}], "barrier": {"at_25_C_kJ_per_mol": {"ωB97M-V": 38.4, "PBE0-D3(BJ)": 37.2, "r²SCAN-D4": 23.8, "LC-ωPBE-D3(BJ)": 46.1, "CCSD(T)": 52.3, "ωB97M-V in C-PCM": 31.3}, "range_over_the_methods_kJ_per_mol": 28.5, "that_range_as_percent_of_ωB97M-V's_barrier": 74, "by_ωB97M-V_it_runs": "from the separate reactants to saddle 2", "its_parts_by_ωB97M-V_kJ_per_mol": {"energy_in_a_vacuum": -108.0, "the_continuum": 73.6, "zero_point_energy": 9.6, "thermal_enthalpy": -8.1, "minus_T_times_entropy": 71.2}, "the_same_rise_by_the_structures'_B3LYP-D4_kJ_per_mol": 37.1}, "rates": [{"celsius": 25, "barrier_by_ωB97M-V_kJ_per_mol": 38.4, "log10_of_the_rate_per_second_with_1_mol_per_L_of_etchant": {"ωB97M-V": 6.1, "PBE0-D3(BJ)": 6.3, "r²SCAN-D4": 8.6, "LC-ωPBE-D3(BJ)": 4.7, "CCSD(T)": 3.6, "ωB97M-V in C-PCM": 7.3}, "log10_of_the_dilute_rate_constant_from_the_separate_reactants_by_ωB97M-V_L_per_mol_s": 6.1}, {"celsius": 80, "barrier_by_ωB97M-V_kJ_per_mol": 51.0, "log10_of_the_rate_per_second_with_1_mol_per_L_of_etchant": {"ωB97M-V": 5.3, "PBE0-D3(BJ)": 5.7, "r²SCAN-D4": 7.7, "LC-ωPBE-D3(BJ)": 4.4, "CCSD(T)": 3.3, "ωB97M-V in C-PCM": 6.6}}], "ways_into_side_wells": [{"from": "the reactants' complex", "to": "an adduct", "point": "saddle 5", "what": "Between the two ends of its descents, Ge2–O9 forms.", "unstable_mode_per_cm": "84i", "that_mode_mostly_changes": ["Ge2–O9"], "free_energy_at_25_C_kJ_per_mol": {"ωB97M-V": 65.5, "PBE0-D3(BJ)": 64.7, "r²SCAN-D4": 48.0, "LC-ωPBE-D3(BJ)": 73.2, "CCSD(T)": 71.7, "ωB97M-V in C-PCM": 66.5}, "energy_without_thermal_terms_by_ωB97M-V_kJ_per_mol": -21.6, "centre": "Ge2", "centre's_charge": 1.66, "centre's_neighbours": [{"atoms": "Ge2–N5", "group": "NH₃, which leaves", "length_ang": 2.027, "bond_order": 0.48, "charge": -0.75, "hydrogen_bonds_accepted": 0}, {"atoms": "Ge2–O1", "group": "OH", "length_ang": 1.801, "bond_order": 0.72, "charge": -0.89, "hydrogen_bonds_accepted": 0, "angle_from_the_leaving_atom": 96}, {"atoms": "Ge2–O3", "group": "OH", "length_ang": 1.781, "bond_order": 0.78, "charge": -0.91, "hydrogen_bonds_accepted": 0, "angle_from_the_leaving_atom": 92}, {"atoms": "Ge2–O4", "group": "O", "length_ang": 1.716, "bond_order": 1.03, "charge": -1.04, "hydrogen_bonds_accepted": 2, "angle_from_the_leaving_atom": 101}, {"atoms": "Ge2–O9", "group": "OH₂", "length_ang": 2.472, "bond_order": 0.18, "charge": -0.78, "hydrogen_bonds_accepted": 0, "angle_from_the_leaving_atom": 171}]}, {"from": "an adduct", "to": "an adduct", "point": "saddle 6", "what": "Between the two ends of its descents, H12 moves from O7 to O4 and H16 moves from O9 to O7.", "unstable_mode_per_cm": "923i", "that_mode_mostly_changes": ["O7–H12", "O4–H12"], "free_energy_at_25_C_kJ_per_mol": {"ωB97M-V": 56.6, "PBE0-D3(BJ)": 48.5, "r²SCAN-D4": 30.5, "LC-ωPBE-D3(BJ)": 57.1, "CCSD(T)": 69.4, "ωB97M-V in C-PCM": 53.3}, "energy_without_thermal_terms_by_ωB97M-V_kJ_per_mol": -12.1, "centre": "Ge2", "centre's_charge": 1.68, "centre's_neighbours": [{"atoms": "Ge2–N5", "group": "NH₃, which leaves", "length_ang": 2.046, "bond_order": 0.46, "charge": -0.74, "hydrogen_bonds_accepted": 0}, {"atoms": "Ge2–O1", "group": "OH", "length_ang": 1.795, "bond_order": 0.75, "charge": -0.92, "hydrogen_bonds_accepted": 0, "angle_from_the_leaving_atom": 89}, {"atoms": "Ge2–O3", "group": "OH", "length_ang": 1.806, "bond_order": 0.71, "charge": -0.9, "hydrogen_bonds_accepted": 0, "angle_from_the_leaving_atom": 88}, {"atoms": "Ge2–O4", "group": "OH", "length_ang": 1.751, "bond_order": 0.9, "charge": -1.0, "hydrogen_bonds_accepted": 0, "angle_from_the_leaving_atom": 93}, {"atoms": "Ge2–O9", "group": "OH₂", "length_ang": 2.076, "bond_order": 0.38, "charge": -0.75, "hydrogen_bonds_accepted": 0, "angle_from_the_leaving_atom": 175}], "other_changing_bonds": [{"atoms": "O4–H12", "length_ang": 1.191, "bond_order": 0.45}, {"atoms": "O7–H12", "length_ang": 1.24, "bond_order": 0.41}, {"atoms": "O7–H16", "length_ang": 1.571, "bond_order": 0.18}, {"atoms": "O9–H16", "length_ang": 1.025, "bond_order": 0.66}], "other_imaginary_modes_counted_as_real_per_cm": ["17i"]}], "net_reaction": {"about": "That bond's reaction with the neutral reagent, between separate molecules in the continuum with no explicit water, each at 1 mol/L but for water, which is pure. Against eight measured equilibria, ωB97M-V's net reactions are 28 kJ/mol (109%) too favourable for the four in which HF replaces a borate's OH, and 6 (47%) off on average for the rest. Against the NBS tables (Wagman et al., J. Phys. Chem. Ref. Data 11, Suppl. 2, 1982), ωB97M-V in SMD hydrates a lone HF 14 kJ/mol (43%) too weakly, and a water 4 kJ/mol (16%) too strongly, which by itself makes the side with HF too high.", "smiles": "F + [NH2][Ge]([OH])([OH])[OH] >> N + [OH][Ge]([OH])([OH])[F]", "free_energy_at_25_C_kJ_per_mol": {"ωB97M-V": -44.2, "PBE0-D3(BJ)": -41.6, "r²SCAN-D4": -49.9, "LC-ωPBE-D3(BJ)": -41.8, "CCSD(T)": -39.9, "ωB97M-V in C-PCM": -45.4}, "energy_without_thermal_terms_by_ωB97M-V_kJ_per_mol": -41.5}, "other_saddles_or_held_points": {"about": "These are the structures' own B3LYP-D4 energies, with no thermal terms, above the reactants' complex. None is on the paths above.", "list": [{"between": ["an adduct", "an adduct"], "is_a_saddle": true, "energy_kJ_per_mol": 26.2, "changing_bonds_ang": ["Ge–F 2.52"]}, {"between": ["the products' complex", "an adduct"], "is_a_saddle": true, "energy_kJ_per_mol": 34.0, "changing_bonds_ang": ["Ge–N 3.06"]}, {"between": ["the reactants' complex", "intermediate 3"], "is_a_saddle": true, "energy_kJ_per_mol": 37.2, "changing_bonds_ang": ["Ge–F 2.54"]}, {"between": ["intermediate 3", "intermediate 1"], "is_a_saddle": true, "energy_kJ_per_mol": 48.1, "changing_bonds_ang": ["N–H 1.24", "O–H 1.27"]}]}, "starts_in_the_search": 9174, "series": ["M(OH)₃–NH₂, in which what changes is the element M", "Ge(OH)₃–NH₂ with each etchant"], "structures_ang": {"the separate cluster": ["N 1.424 -0.916 0.317", "Ge -0.066 0.058 -0.017", "O 0.230 1.814 -0.179", "O -1.159 -0.282 1.355", "O -0.819 -0.383 -1.578", "H 1.826 -0.744 1.240", "H 2.152 -0.806 -0.391", "H -0.555 2.298 -0.485", "H -1.952 0.279 1.347", "H -1.082 -1.317 -1.610"], "the reactants' complex": ["O -1.235 1.071 -1.245", "Ge 0.308 0.354 -1.724", "O 1.690 0.881 -0.736", "O 0.543 1.101 -3.334", "N 0.212 -1.483 -1.672", "F -2.080 0.322 1.052", "O 1.450 -0.087 1.797", "O -0.582 -1.857 1.049", "O -0.510 1.731 2.538", "H -1.564 0.763 -0.343", "H 1.646 0.522 0.192", "H 1.325 0.752 -3.791", "H -0.489 -1.857 -2.315", "H 1.110 -1.924 -1.887", "H 0.854 0.606 2.169", "H 0.825 -0.826 1.600", "H -1.208 -1.088 1.096", "H -0.306 -1.860 0.099", "H -1.174 1.206 2.002", "H -0.816 1.671 3.455"], "saddle 1": ["O 0.661 2.324 -0.722", "Ge 0.335 0.607 -1.094", "O -1.405 0.256 -1.343", "O 0.984 0.465 -2.771", "N 1.312 -0.711 -0.264", "F -0.744 0.536 1.195", "O -1.442 -1.947 1.773", "O -0.226 2.928 1.866", "O -0.021 -3.153 -0.402", "H 0.389 2.598 0.186", "H -1.799 0.274 -0.451", "H 0.607 1.125 -3.372", "H 1.323 -0.576 0.748", "H 2.276 -0.724 -0.606", "H -1.185 -1.008 1.589", "H -1.022 -2.450 1.044", "H -0.468 1.962 1.758", "H 0.497 2.943 2.510", "H 0.492 -2.296 -0.440", "H -0.565 -3.151 -1.204"], "intermediate 1": ["O 1.029 1.488 -0.501", "Ge -0.019 0.963 0.884", "O -0.050 2.067 2.323", "O -1.542 1.726 0.109", "N -0.794 -0.724 0.878", "F 1.582 0.133 1.642", "O -0.045 -1.742 -1.556", "O 2.497 -1.718 -0.183", "O -1.813 0.432 -2.356", "H -1.748 0.926 -1.504", "H 0.707 1.864 2.894", "H -1.417 2.672 -0.057", "H -0.434 -1.323 1.621", "H 2.226 -1.081 0.512", "H -0.418 -2.625 -1.697", "H -1.215 -0.331 -2.225", "H 1.700 -1.795 -0.746", "H 1.940 1.196 -0.347", "H -0.374 -1.452 -0.648", "H -1.812 -0.678 0.955"], "saddle 2": ["O -1.560 -0.801 0.819", "Ge -0.447 0.549 1.304", "O -0.110 1.961 0.212", "O 0.234 0.560 2.983", "N 1.092 -0.413 0.593", "F -1.970 1.488 1.948", "O -1.177 -2.378 -1.470", "O 0.698 1.600 -2.456", "O 1.102 -0.995 -1.858", "H -2.473 -0.574 1.058", "H -0.773 2.653 0.360", "H -0.378 1.020 3.579", "H 1.941 0.130 0.777", "H 1.208 -1.291 1.107", "H -0.312 -1.954 -1.719", "H -1.415 -1.886 -0.655", "H 0.394 1.836 -1.553", "H 1.100 -0.702 -0.628", "H 1.943 -1.435 -2.046", "H 0.903 0.631 -2.356"], "intermediate 2": ["O -1.961 -1.789 0.681", "Ge -1.275 -0.170 1.114", "O -1.285 1.145 -0.081", "O -0.549 0.106 2.749", "N 0.535 -0.919 0.560", "F -2.950 0.368 1.761", "O 2.422 1.381 0.271", "O 0.735 1.294 -1.689", "O 0.477 -1.178 -2.420", "H -2.910 -1.803 0.883", "H -0.480 1.198 -0.713", "H -1.225 0.458 3.349", "H 1.282 -0.210 0.643", "H 0.788 -1.721 1.142", "H 3.294 1.117 -0.057", "H 1.826 1.420 -0.554", "H 0.648 2.025 -2.317", "H 0.521 -1.227 -0.426", "H -0.451 -1.316 -2.659", "H 0.558 -0.179 -2.237"], "saddle 3": ["O -1.505 -1.045 1.138", "Ge -0.635 0.531 1.422", "O -0.611 1.783 0.199", "O 0.306 0.703 2.963", "N 1.038 -0.452 0.698", "F -2.167 1.210 2.270", "O -1.317 -2.127 -1.439", "O 1.055 1.740 -1.574", "O 0.819 -0.675 -2.467", "H -2.426 -0.963 1.432", "H 0.191 1.752 -0.634", "H -0.250 1.131 3.632", "H 1.232 -1.302 1.234", "H 0.930 -0.719 -0.289", "H -0.553 -1.637 -1.817", "H -1.412 -1.760 -0.533", "H 0.786 2.415 -2.214", "H 1.869 0.144 0.759", "H 1.710 -1.029 -2.599", "H 0.939 0.298 -2.181"], "intermediate 3": ["O -0.310 0.134 -2.167", "Ge 0.740 -0.644 -0.888", "O 0.058 -1.311 0.560", "O 2.537 -0.495 -1.115", "N 0.862 1.291 -0.086", "F 0.748 -2.237 -1.905", "O -2.522 1.321 -0.905", "O 1.386 -0.691 2.754", "O -2.015 -0.027 1.486", "H -0.554 -0.534 -2.827", "H -1.221 -0.550 1.126", "H 2.864 -1.286 -1.571", "H -0.070 1.635 0.162", "H 1.424 1.286 0.769", "H -2.423 0.873 -0.033", "H -1.792 0.934 -1.436", "H 0.815 -0.056 3.211", "H 0.884 -0.921 1.910", "H -2.691 -0.692 1.683", "H 1.280 1.969 -0.729"], "saddle 4": ["O -1.342 -0.238 -0.980", "Ge -0.035 -1.331 -1.171", "O 0.544 -2.259 0.237", "O 1.297 -0.948 -2.312", "N 1.483 0.739 0.098", "F -0.663 -2.717 -2.145", "O -1.030 2.179 -2.037", "O -1.772 0.680 1.428", "O 0.034 -0.960 2.607", "H -1.609 0.340 0.487", "H 0.372 -1.794 1.095", "H 1.794 -0.220 -1.900", "H 2.330 0.459 0.598", "H 1.686 1.638 -0.345", "H -0.164 2.493 -1.739", "H -1.114 1.260 -1.643", "H 0.771 0.922 0.807", "H -1.496 1.608 1.416", "H -0.439 -1.531 3.231", "H -0.648 -0.323 2.267"], "the products' complex": ["O -1.267 -1.604 -1.665", "Ge -0.203 -1.491 -0.203", "O -0.750 -0.592 1.287", "O 1.329 -2.457 -0.091", "N 2.252 1.279 0.924", "F -1.135 -3.020 0.495", "O -1.745 1.982 0.904", "O 0.640 -0.022 -0.920", "O -0.889 1.982 -1.789", "H -1.560 1.609 -2.378", "H -1.276 -1.185 1.845", "H 1.129 -3.326 0.290", "H 2.115 2.291 0.879", "H 1.999 0.994 1.873", "H -1.416 1.075 1.096", "H -1.530 2.096 -0.047", "H 1.241 0.424 -0.254", "H -1.871 -2.355 -1.557", "H -0.320 1.203 -1.518", "H 3.257 1.116 0.829"], "saddle 5": ["O 1.733 -0.886 -1.372", "Ge 0.647 -0.604 0.037", "O 1.429 0.382 1.296", "O -1.057 -0.747 -0.107", "N 1.090 -2.333 0.999", "F 0.245 2.687 1.232", "O -2.050 0.704 -2.054", "O -2.039 1.304 1.475", "O 0.462 1.586 -1.093", "H -1.243 1.888 1.442", "H 1.024 1.297 1.346", "H -1.715 0.073 -1.341", "H 0.591 -2.375 1.894", "H 2.092 -2.420 1.202", "H -1.947 0.223 -2.889", "H -0.406 1.508 -1.543", "H -1.761 0.528 0.927", "H 1.782 -1.826 -1.611", "H 0.310 2.166 -0.296", "H 0.811 -3.157 0.456"], "saddle 6": ["O 0.278 0.184 1.484", "Ge 0.090 -0.891 0.059", "O 1.521 -1.041 -1.033", "O -1.390 -1.770 -0.263", "N 0.884 -2.416 1.169", "F -0.422 2.573 0.566", "O -2.818 -0.351 -1.616", "O 1.984 3.528 0.225", "O -0.546 0.711 -1.098", "H 1.067 3.164 0.359", "H 1.463 -0.381 -1.742", "H -2.157 -1.125 -0.908", "H 0.297 -2.623 1.983", "H 1.822 -2.195 1.515", "H -3.539 -0.005 -1.070", "H -1.507 0.479 -1.371", "H 2.570 2.771 0.372", "H 0.016 1.117 1.274", "H -0.566 1.549 -0.523", "H 0.954 -3.278 0.618"]}, "run_times": ["search by a learned potential (OrbMol-v2) plus a model of solvation, 3 runs (10 to 20 atoms): 97 to 1,057 s each on 16 vCPUs (AMD EPYC, Intel Xeon).", "convergence of saddles, with the descents to their ends, by B3LYP-D4 in C-PCM water, in PySCF, 11 runs (20 atoms): 180 to 590 s each on 8 vCPUs (AMD EPYC, Intel Xeon).", "relaxation of the lowest candidates by B3LYP-D4 in C-PCM water, in PySCF, 5 runs (20 atoms): 184 to 323 s each on 8 vCPUs (AMD EPYC, Intel Xeon).", "vibrations by B3LYP-D4 in C-PCM water, in PySCF, 11 runs (20 atoms): 231 to 479 s each on 16 vCPUs (AMD EPYC).", "def2-TZVPD single points in PySCF, in four functionals in SMD water, and in ωB97M-V also in C-PCM and a vacuum, 20 runs (2 to 20 atoms): 11 to 697 s each on 4 vCPUs (AMD EPYC, Intel Xeon).", "search by a learned potential (OrbMol-v2) plus a model of solvation, 4 runs (2 to 10 atoms): 11 to 231 s each on 4 vCPUs (AMD EPYC).", "relaxation of the lowest candidates by B3LYP-D4 in C-PCM water, in PySCF, 5 runs (2 to 10 atoms): 12 to 149 s each on 4 vCPUs (AMD EPYC, Intel Xeon).", "vibrations by B3LYP-D4 in C-PCM water, in PySCF, 5 runs (2 to 10 atoms): 7 to 147 s each on 4 vCPUs (AMD EPYC, Intel Xeon)."]}